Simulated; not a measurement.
{"formula": "LiBaLaSe3", "space_group": "Cmcm", "property": "relaxed structure and formation energy", "method": {"name": "r²SCAN+rVV10", "program": "dft"}, "notes": ["A learned potential took the relaxation's first steps, and DFT finished it. No distortion of lower symmetry was looked for, except any that an order of spins or orbitals brings, so the crystal may be unstable against one.", "The hull is built from a list of measured and predicted phases of these elements, in the same method. Most of those were relaxed by a learned potential and then loosely by DFT, which in a few left the potential's cell as it was.", "A label such as Se1 counts that element's sites, in the structure's order.", "The gap in r²SCAN+rVV10 is typically 20 to 30% too narrow, by our tests."], "values": {"formation_energy_eV_per_atom": -2.146, "energy_above_hull_meV_per_atom": 0, "cohesive_energy_eV_per_atom": 4.84, "band_gap_eV": 2.08, "gap_is_direct": false, "least_direct_gap_eV": 2.25, "density_g_per_cm3": 5.05, "volume_Å3_per_atom": 28.48, "magnetic_order": "none", "dimensions_of_bonding": 3, "is_polar": false, "nearest_neighbours_Å": {"Li–Se": 2.53, "La–Se": 2.98, "Ba–Se": 3.28}, "neighbours": {"Li": "4 Se (2 at 2.53 and 2 at 2.60 Å) [LiSe₄ tetrahedron, angles 106 to 115°]", "Ba": "8 Se (2 at 3.28, 4 at 3.39 and 2 at 3.90 Å) and 3 Li (2 at 3.82 and 1 at 3.85 Å) [1 more Se at 4.53 Å]", "La": "6 Se (2 at 2.98 and 4 at 3.01 Å) [LaSe₆ octahedron, angles 87 to 93°]", "Se1": "2 Li at 2.60 Å (115° apart), 2 La at 2.98 Å and 2 Ba at 3.28 Å", "Se2": "1 Li at 2.53 Å, 2 La at 3.01 Å and 3 Ba (2 at 3.39 and 1 at 3.90 Å)"}, "shortest_distances_of_other_pairs_Å": {"Li–La": 3.58}, "lowest_mixture_of_other_formulas": [{"formula": "BaLa2Se4", "space_group": "I-42d", "share_of_atoms": 0.583, "formation_energy_eV_per_atom": -2.383, "structure_is_from": "the Materials Project"}, {"formula": "Li2Se", "space_group": "Fm-3m", "share_of_atoms": 0.25, "formation_energy_eV_per_atom": -1.42, "structure_is_from": "the Materials Project"}, {"formula": "BaSe", "space_group": "Fm-3m", "share_of_atoms": 0.167, "formation_energy_eV_per_atom": -2.395, "structure_is_from": "the Materials Project"}], "energy_above_that_mixture_meV_per_atom": -2}, "structure": {"cell": {"a": 4.376, "b": 13.942, "c": 11.205}, "sites": [["Li", "4c", 0, 0.4716, 0.25], ["Ba", "4c", 0, 0.7475, 0.25], ["La", "4a", 0, 0, 0], ["Se", "4c", 0, 0.0722, 0.25], ["Se", "8f", 0, 0.3628, 0.0696]], "relaxed_in": "r²SCAN+rVV10", "before_relaxation": {"source": "a calculated one from the Open Quantum Materials Database", "space_group": "Cmcm", "cell": {"a": 4.394, "b": 14.081, "c": 11.267}, "sites": [["Li", "4c", 0, 0.4716, 0.25], ["Ba", "4c", 0, 0.7477, 0.25], ["La", "4a", 0, 0, 0], ["Se", "4c", 0, 0.0717, 0.25], ["Se", "8f", 0, 0.3636, 0.0691]]}}, "notes_on_the_results": {"notes": ["Through its 4 Se, Li shares edges with 3 Ba and 4 La, and corners with 2 Li (Li–Se–Li 115°) and 4 Ba. Through its 8 Se, Ba shares faces with 2 Ba, edges with 3 Li, 4 Ba and 6 La, and corners with 4 Li and 4 La. Through its 6 Se, La shares edges with 4 Li, 6 Ba and 2 La, and corners with 4 Ba and 2 La (La–Se–La 140°).", "The formation energy is relative to bcc Li, bcc Ba, double hcp La and trigonal Se.", "Another structure of this formula, one built by analogy with a form of BaLaCuSe₃, in space group Pnma, lies 4 meV per atom below the crystal, which counts as a tie, and has nearly the same volume.", "No moments survive from a start with parallel spins.", "The band gap is indirect, from Γ to the zone-boundary point k = (0, 1, 0). The least direct gap lies at the zone-boundary point k = (0, 1, 0). Here k is in the reciprocal axes of the conventional cell."], "on_the_method": {"known_error": "On compounds with a large volume per atom in our tests, it missed measured formation enthalpies by 0.06 eV per atom and volumes by 1.7% on average. Its competing phases and elements may have used any of our builds. Put on one zero, their energies agreed within 0.13 meV per atom in nine of ten, but about one magnetic run in fifty ended in another state."}}, "run_times": {"relaxation_and_ground_state": ["The learned potential PET-MAD, first guess at the structure, which DFT may not use (12 atoms): 12 s on 4 vCPUs (Intel Xeon).", "r²SCAN+rVV10 single point, 2 runs (12 atoms): 11 s (108 k-points) and 23 s (24 k-points, spin-polarised) on 4 vCPUs (Intel Xeon).", "r²SCAN+rVV10 relaxation (12 atoms, 24 k-points, 5 steps): 12 s on 4 vCPUs (Intel Xeon).", "r²SCAN+rVV10 single point with band energies (12 atoms, 24 k-points, bands at 57 k-points): 11 s on 16 vCPUs (Intel Xeon).", "r²SCAN+rVV10 single point with band energies, 2 runs (12 atoms, 24 k-points, bands at 8 k-points): 13 to 15 s each on 4 vCPUs (Intel Xeon).", "Together these used 8.7 vCPU-minutes."]}}